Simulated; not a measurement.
{"formula": "CdZn4Te4S", "space_group": "Imm2", "property": "point defect", "of": {"defect": "Li on Zn's site", "site": ["Zn", "4d", 0, 0.4078, 0.0528]}, "method": {"name": "HSE06 supercell at one k-point, with the atoms held where r²SCAN+rVV10 left them after a search in PBEsol, and corrected for its size", "program": "VASP 6.6.1, with our DFT code for the band gap and the permittivities, and pydefect 0.10.1 for the correction", "known_error": "Only two deep acceptors' levels were checked, which were 0.06 and 0.13 eV deeper than measured."}, "notes": ["Charges from +1 to −1 were calculated, in a supercell of 50 atoms whose images lie 10.5 Å apart. There, at one mean-value k-point, away from Γ, VASP relaxed eleven defect structures with PBEsol, and then, with r²SCAN+rVV10, the best at each charge that the defect held. A relaxation stops, often at its first step in the second functional, once it is predicted to gain under 4 meV more in the first or 8 meV in the second, and that gain is counted. One that runs out of steps may have up to 50 meV left. The size correction (after Kumagai and Oba) uses a static permittivity of 10.2 to 10.3 by axis. Of two sites it is on the one that is lowest at a charge of −1, by 0.12 eV in PBEsol. Its other charges were started only there, and on another site its levels may differ.", "Only the nearest neighbours are listed, so longer bonds may be left out.", "A shallow level's depth isn't the hybrid's own, since the model takes its mass and permittivity from the study in r²SCAN.", "The remaining notes are on the crystal's structure and ground state.", "The gap in r²SCAN+rVV10 is typically 20 to 30% too narrow, by our tests.", "With spin–orbit coupling a gap in r²SCAN+rVV10 is usually too narrow, so it needn't be nearer the real one than the gap without."], "caution": "Some of these results are doubtful; see the notes after them.", "structure": {"cell": {"a": 4.276, "b": 21.19, "c": 6.039}, "sites": [["Cd", "2a", 0, 0, 0], ["Zn", "4d", 0, 0.2031, 0.0543], ["Zn", "4d", 0, 0.4078, 0.0528], ["Te", "4d", 0, 0.1009, 0.3018], ["Te", "4d", 0, 0.3045, 0.3023], ["S", "2b", 0, 0.5, 0.2638]], "relaxed_in": "r²SCAN+rVV10", "starting_structure": "a calculated one, made by putting other elements into a structure from the Materials Project or the Crystallography Open Database and relaxing it with the learned potential PET-OMat"}, "values": {"host_band_gap_eV": 2.01, "stable_charges": [0, -1], "transition_levels": [{"charges": "0/-1", "above_valence_band_eV": 0.05, "below_conduction_band_eV": 1.97, "kind": "shallow acceptor"}]}, "ground_state": {"method": "r²SCAN+rVV10", "program": "our DFT code", "energy_above_hull_meV_per_atom": 28, "magnetic_order": "none"}, "notes_on_the_results": {"notes": ["VASP then ran HSE06 on two of the defect's structures and on the perfect cell, with the atoms held. Those are the states that were stable in r²SCAN or might become so, and the hybrid hasn't tested any other charge. The valence-band top is the perfect cell's highest level, moved by r²SCAN's step from its k-point to the true top, and the gap of 2.0 eV is HSE06's by our DFT code. These values leave out spin–orbit coupling, which narrows the ground state's gap by 0.20 eV.", "As the Fermi level rises through the gap, the defect's charge goes from 0 to −1. (0/−1) is shallow: no deeper state of its hole was found, and a hydrogen-like model with a calculated band mass of 0.37 free-electron masses binds it by roughly 0.047 eV. No positive state was found to be stable in the gap.", "Counting from the valence-band top, the study from r²SCAN+rVV10's energies, in the same gap, has (0/−1) shallow, about 0.047 eV from the valence-band top by a hydrogen-like model.", "At a charge of −1, it has 1 S at 2.33 Å and 3 Te at 2.67 to 2.70 Å, where Zn had 1 S at 2.33 Å and 3 Te at 2.63 to 2.66 Å.", "In HSE06 some of the charge is in a band at a charge of 0, so that state is left out.", "These further numbers aren't settled. A state at a charge of 0 isn't counted, since some of the charge is in a band. If it is counted, then by HSE06's own states, at 0 and −1, (0/−1) lies 0.14 eV above the valence-band top. The energy of so spread a hole depends on the cell. At its one k-point, the perfect crystal's highest filled level lies 0.17 eV below the valence-band top, and the hole gains up to 0.10 eV by exchange with itself."]}, "run_times": {"this_property": ["Our DFT code, r²SCAN single point (10 atoms, 36 k-points): 5 s on 4 vCPUs (AMD EPYC 9R45).", "Our DFT code, r²SCAN single point (10 atoms, 200 k-points): 8 s on 16 vCPUs (Intel Xeon).", "Our DFT code, r²SCAN single point with band energies, 3 runs (10 atoms): from 15 s (36 k-points, bands at 4 k-points) to 32 s (36 k-points, bands at 60 k-points) on 4 vCPUs (Intel Xeon), summing to 68 s.", "Our DFT code, HSE06 single point with band energies (10 atoms, 48 k-points, bands at 1 k-point): 57 s on 16 vCPUs (AMD EPYC).", "Our DFT code, r²SCAN DFPT Γ-point phonons, permittivity and Born charges with their ground state (10 atoms, 64 k-points, 432-point k-mesh for the density and further k-points of its own for the field's response): 7 s on one H100 GPU.", "pydefect, finite-size charge corrections, 11 runs: 2 to 3 s each on 4 vCPUs, summing to 29 s.", "Its runs, timed or not, include those on the perfect crystal, and the semilocal search for the defect's structures."]}}